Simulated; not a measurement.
{"series": "surface segregation, as the face changes (dopant: Ge; crystal: Si; cover: Cl)", "what_changes": "the face", "about": "These values are gathered from the members' own records, and the series may have further members that aren't given here. A pair of members is compared in the methods that have both. The methods disagree on it if two put it in opposite orders, each by more than any stated margin, and it's otherwise too close to tell if one is within that margin. Signs are counted likewise. A percentage is null where the mean size is within the margin. Agreement between methods doesn't show that they're right.", "quantities": [{"quantity": "the segregation energy from a deep layer to the lowest site in the outermost layer of the atoms that it replaces, with any cover left in place, in eV", "methods_and_checks": ["Plane-wave PAW DFT on slabs in the DFT code, with no zero-point terms. The structures were relaxed with r²SCAN+rVV10, and any other method is a single point on those. This sort of step missed our check against measurements. Against 6 measured segregation enthalpies on Si(001) and Ge(001), r²SCAN+rVV10 was off by 0.29 eV on average (53% of their mean size), and too low in 4. On the same structures the error was 0.30 eV (53%) in HSE06-D3(BJ), 0.26 eV (47%) in rev-vdW-DF2, 0.28 eV (51%) in RPBE. Of 9 differences over 0.3 eV between those cases, r²SCAN+rVV10 had the right sign in 8, and was off by 0.39 eV (72%) on average. The references are all one laboratory's, from growth that may not have reached equilibrium, and no compound was checked. RPBE has no dispersion term, so can put a state that dispersion binds, as it does a large adsorbed molecule, far too high. The methods' agreement is therefore also counted without it. "], "members": [{"member": "(001)-2×1", "r²SCAN+rVV10": 0.32, "HSE06-D3(BJ)": 0.31, "rev-vdW-DF2": 0.28, "RPBE": 0.26, "ωB97M-V": 0.36}, {"member": "(110)", "r²SCAN+rVV10": 0.35, "HSE06-D3(BJ)": 0.4, "rev-vdW-DF2": 0.3, "RPBE": 0.34, "ωB97M-V": 0.37}], "agreement": {"margin": 0.03, "all methods but RPBE": {"on_each_member's_sign": {"agree": 2, "disagree": 0}, "on_each_pair's_order": {"agree": 0, "disagree": 0, "too_close_to_tell": 1}}, "all methods": {"on_each_member's_sign": {"agree": 2, "disagree": 0}, "on_each_pair's_order": {"agree": 0, "disagree": 0, "too_close_to_tell": 1}}, "HSE06-D3(BJ) against r²SCAN+rVV10": {"on_each_member's_sign": {"agree": 2, "disagree": 0}, "on_each_pair's_order": {"agree": 0, "disagree": 0, "too_close_to_tell": 1}, "mean_difference": 0.02, "mean_absolute_difference_as_percent_of_the_mean_size": 9.0, "mean_absolute_difference_in_changes_between_members_as_percent_of_their_mean_size": null}, "rev-vdW-DF2 against r²SCAN+rVV10": {"on_each_member's_sign": {"agree": 2, "disagree": 0}, "on_each_pair's_order": {"agree": 0, "disagree": 0, "too_close_to_tell": 1}, "mean_difference": -0.045, "mean_absolute_difference_as_percent_of_the_mean_size": 13.4, "mean_absolute_difference_in_changes_between_members_as_percent_of_their_mean_size": null}, "ωB97M-V against r²SCAN+rVV10": {"on_each_member's_sign": {"agree": 2, "disagree": 0}, "on_each_pair's_order": {"agree": 0, "disagree": 0, "too_close_to_tell": 1}, "mean_difference": 0.03, "mean_absolute_difference_as_percent_of_the_mean_size": 9.0, "mean_absolute_difference_in_changes_between_members_as_percent_of_their_mean_size": null}, "RPBE against r²SCAN+rVV10": {"on_each_member's_sign": {"agree": 2, "disagree": 0}, "on_each_pair's_order": {"agree": 0, "disagree": 0, "too_close_to_tell": 1}, "mean_difference": -0.035, "mean_absolute_difference_as_percent_of_the_mean_size": 10.4, "mean_absolute_difference_in_changes_between_members_as_percent_of_their_mean_size": null}}}, {"quantity": "the segregation energy from a deep layer to the lowest site in the second outermost layer of the atoms that it replaces, with any cover left in place, in eV", "methods_and_checks": ["Plane-wave PAW DFT on slabs in the DFT code, with no zero-point terms. The structures were relaxed with r²SCAN+rVV10, and any other method is a single point on those. This sort of step missed our check against measurements. Against 6 measured segregation enthalpies on Si(001) and Ge(001), r²SCAN+rVV10 was off by 0.29 eV on average (53% of their mean size), and too low in 4. On the same structures the error was 0.30 eV (53%) in HSE06-D3(BJ), 0.26 eV (47%) in rev-vdW-DF2, 0.28 eV (51%) in RPBE. Of 9 differences over 0.3 eV between those cases, r²SCAN+rVV10 had the right sign in 8, and was off by 0.39 eV (72%) on average. The references are all one laboratory's, from growth that may not have reached equilibrium, and no compound was checked. RPBE has no dispersion term, so can put a state that dispersion binds, as it does a large adsorbed molecule, far too high. The methods' agreement is therefore also counted without it. "], "members": [{"member": "(001)-2×1", "r²SCAN+rVV10": -0.03, "HSE06-D3(BJ)": -0.03, "rev-vdW-DF2": -0.04, "RPBE": -0.03, "ωB97M-V": -0.03}, {"member": "(110)", "r²SCAN+rVV10": -0.02, "HSE06-D3(BJ)": 0.04, "rev-vdW-DF2": -0.03, "RPBE": 0.02, "ωB97M-V": -0.03}], "agreement": {"margin": 0.03, "all methods but RPBE": {"on_each_member's_sign": {"agree": 0, "disagree": 0, "too_close_to_tell": 2}, "on_each_pair's_order": {"agree": 0, "disagree": 0, "too_close_to_tell": 1}}, "all methods": {"on_each_member's_sign": {"agree": 0, "disagree": 0, "too_close_to_tell": 2}, "on_each_pair's_order": {"agree": 0, "disagree": 0, "too_close_to_tell": 1}}, "HSE06-D3(BJ) against r²SCAN+rVV10": {"on_each_member's_sign": {"agree": 0, "disagree": 0, "too_close_to_tell": 2}, "on_each_pair's_order": {"agree": 0, "disagree": 0, "too_close_to_tell": 1}, "mean_difference": 0.03, "mean_absolute_difference_as_percent_of_the_mean_size": null, "mean_absolute_difference_in_changes_between_members_as_percent_of_their_mean_size": null}, "rev-vdW-DF2 against r²SCAN+rVV10": {"on_each_member's_sign": {"agree": 0, "disagree": 0, "too_close_to_tell": 2}, "on_each_pair's_order": {"agree": 0, "disagree": 0, "too_close_to_tell": 1}, "mean_difference": -0.01, "mean_absolute_difference_as_percent_of_the_mean_size": null, "mean_absolute_difference_in_changes_between_members_as_percent_of_their_mean_size": null}, "ωB97M-V against r²SCAN+rVV10": {"on_each_member's_sign": {"agree": 0, "disagree": 0, "too_close_to_tell": 2}, "on_each_pair's_order": {"agree": 0, "disagree": 0, "too_close_to_tell": 1}, "mean_difference": -0.005, "mean_absolute_difference_as_percent_of_the_mean_size": null, "mean_absolute_difference_in_changes_between_members_as_percent_of_their_mean_size": null}, "RPBE against r²SCAN+rVV10": {"on_each_member's_sign": {"agree": 0, "disagree": 0, "too_close_to_tell": 2}, "on_each_pair's_order": {"agree": 0, "disagree": 0, "too_close_to_tell": 1}, "mean_difference": 0.02, "mean_absolute_difference_as_percent_of_the_mean_size": null, "mean_absolute_difference_in_changes_between_members_as_percent_of_their_mean_size": null}}}]}